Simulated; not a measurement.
{"property": "how strain changes a point defect's energies", "host": "B2 NiAl", "formula": "NiAl", "defect": "Pd on a site of Al", "symbol": "Pd_Al", "method": "Plane-wave PAW DFT, in a supercell of 128 sites with 6×6×6 k-points, Methfessel–Paxton smearing of 0.2 eV and the defect's own symmetry, at 0 K and without vibrations, dispersion or spin–orbit coupling. It started on that site and was rattled and relaxed, and no other site was searched. PBEsol relaxed the atoms to 0.005 eV/Å without strain, and to 0.01 at each strain of the series. r²SCAN and RPBE each moved the atoms again, without strain. Each method has its own lattice and elastic constants, and its cutoff's middle is 390 eV in PBEsol, 570 eV in r²SCAN and 390 eV in RPBE. Each relaxed cell was searched for lower electronic states of that symmetry. A strained one starts from the unstrained structure and magnetic order, so another form may come lower under strain. Dipoles come from the stress less the perfect supercell's, averaged over the defect's own symmetry.", "known_error": "On about 4×4×4 k-points the main method (PBEsol, or RPBE in Fe, Co and Ni) missed 63 measured volumes of solutes and vacancies in elemental metals by just over 25% of their mean size on average, with every clear sign right, which narrowly fails a mark that was set beforehand. It was worst in iron and for both vacancies that were checked, whose contractions came out about twice the measured ones. No compound was checked. The series' departures from straight lines depend on the k-mesh, and are unsure.", "definitions": "Strain and stress are positive in tension. The conventional cell's a lies along x and its b in the plane of x and y, and tensors are listed as xx, yy, zz, yz, xz and xy. The elastic dipole is minus the formation energy's slope in the strain, with the atoms' chemical potentials fixed. The relaxation volume is that energy's slope in the pressure, where 1 Å³ is 6.24 meV/GPa. It's the crystal's change of volume at a fixed number of sites. An atom's listed neighbours are only its nearest, and may leave out bonds that are over about a tenth longer. Under biaxial strain the crystal is a film on the named plane with a free face, and under uniaxial stress a bar along the named direction with free sides, both by linear elasticity.", "notes": [], "host_crystal": {"space_group": "Pm-3m", "a_b_c_Å": {"PBEsol": [2.862, 2.862, 2.862], "r²SCAN": [2.864, 2.864, 2.864], "RPBE": [2.916, 2.916, 2.916]}, "volume_per_atom_Å3": {"PBEsol": 11.72, "r²SCAN": 11.74, "RPBE": 12.4}, "bulk_modulus_GPa": {"PBEsol": 173, "r²SCAN": 176, "RPBE": 149}, "elastic_constants_in_PBEsol_GPa": {"C11": 225, "C12": 147, "C44": 128}}, "structure_in_PBEsol": {"point_group_within_0.04_Å": "m-3m", "in_words": "One Pd has 8 Ni at 2.60 Å and 6 Al at 2.78 Å, and lies on a site of Al, which in the perfect crystal has 8 neighbours at a mean 2.48 Å.", "nearest_atoms_Å": ["Pd 0.00 0.00 0.00", "Ni -1.50 -1.50 -1.50", "Ni -1.50 -1.50 1.50", "Ni 1.50 -1.50 -1.50", "Ni 1.50 -1.50 1.50", "Ni -1.50 1.50 -1.50", "Ni -1.50 1.50 1.50", "Ni 1.50 1.50 -1.50", "Ni 1.50 1.50 1.50", "Al 0.00 0.00 2.78", "Al 2.78 0.00 0.00", "Al 0.00 0.00 -2.78", "Al 0.00 2.78 0.00", "Al -2.78 0.00 0.00", "Al 0.00 -2.78 0.00"]}, "Bader_charges_and_volumes_in_PBEsol": "Pd -0.82 e and 16.6 Å³; the perfect host's Al +1.74 e and 6.2 Å³; the perfect host's Ni -1.74 e and 17.2 Å³", "elastic_dipole_eV": {"PBEsol": [2.1, 2.1, 2.1, 0.0, 0.0, 0.0], "r²SCAN": [2.4, 2.4, 2.4, 0.0, 0.0, 0.0], "RPBE": [2.5, 2.5, 2.5, 0.0, 0.0, 0.0]}, "relaxation_volume_Å3": {"PBEsol": 2.0, "r²SCAN": 2.2, "RPBE": 2.7}, "slopes_of_the_formation_energy": {"meV_per_%_of_biaxial_strain": {"(0 0 1)": {"PBEsol": -15, "r²SCAN": -18, "RPBE": -17}}, "meV_per_%_of_strain_under_uniaxial_stress": {"[1 0 0]": {"PBEsol": -4, "r²SCAN": -5, "RPBE": -5}}}, "agreement_of_the_methods": "Each of the defect's volumes and slopes has 3 methods. Of the 2 that aren't close to zero, they agree on every sign, and their range is a median 22% of the largest size.", "series_in_PBEsol": {"hydrostatic_pressure": {"volume_change_%": [-1.5, 0.0, 1.5], "pressure_GPa": [2.68, 0.0, -2.5], "defect": {"change_in_formation_energy_meV": [33, 0, -30], "mean_distance_from_Pd_to_its_8_nearest_Ni_Å": [2.584, 2.598, 2.612]}}, "biaxial_strain_on_(0 0 1)": {"strain_%": [-2.0, -1.0, 0.0, 1.0, 2.0], "stress_GPa": [-3.42, -1.75, 0.0, 1.86, 3.87], "volume_change_per_unit_strain": 0.69, "defect": {"change_in_formation_energy_meV": [-24, 2, 0, -28, -79], "mean_distance_from_Pd_to_its_8_nearest_Ni_Å": [2.583, 2.591, 2.598, 2.606, 2.614]}}, "uniaxial_stress_along_[1 0 0]": {"strain_%": [-1.0, 0.0, 1.0], "stress_GPa": [-1.16, 0.0, 1.02], "volume_change_per_unit_strain": 0.21, "defect": {"change_in_formation_energy_meV": [0, 0, -9], "mean_distance_from_Pd_to_its_8_nearest_Ni_Å": [2.596, 2.598, 2.601]}}}, "run_times": ["PBEsol relaxation, in the DFT code (128 atoms): 58 s on 32 vCPUs (AMD EPYC 9755).", "PBEsol relaxation and search for lower states of the perfect supercell, in the DFT code (128 atoms): 56 s on 32 vCPUs (AMD EPYC).", "PBEsol relaxation and search for lower states, in the DFT code (128 atoms): 258 s on 32 vCPUs (Intel Xeon).", "PBEsol relaxations and searches for lower states under strain of the perfect supercell, in the DFT code, 3 runs (128 atoms): 116 to 393 s each on 32 vCPUs (AMD EPYC).", "PBEsol relaxations and searches for lower states under strain, in the DFT code, 3 runs (128 atoms): 329 to 656 s each on 32 vCPUs (AMD EPYC, Intel Xeon).", "r²SCAN relaxation and search for lower states of the perfect supercell, in the DFT code (128 atoms): 123 s on 32 vCPUs (AMD EPYC).", "r²SCAN relaxation and search for lower states, in the DFT code (128 atoms): 239 s on 32 vCPUs (AMD EPYC).", "RPBE relaxation and search for lower states of the perfect supercell, in the DFT code (128 atoms): 76 s on 32 vCPUs (AMD EPYC).", "RPBE relaxation and search for lower states, in the DFT code (128 atoms): 91 s on 32 vCPUs (AMD EPYC)."]}